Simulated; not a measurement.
{"formula": "Sr3CaI8", "space_group": "R-3m", "property": "refractive index and optical absorption", "method": {"name": "r²SCAN+rVV10 by independent particles, moved to HSE06's gap, without excitons, local fields, phonons or spin–orbit coupling", "program": "dft", "known_error": "In our tests on 54 crystals with direct gaps over 1.2 eV, it missed the refractive index measured below the gap by 3% on average, while Abbe numbers were about a quarter too high, and absorption near the edge was often only half the measured."}, "notes": ["Local fields would lower the index and the absorption most for light polarised perpendicular to its layers. In our tests on four layered semiconductors, that index less the one within the layers was 0.2 to 0.6 too high, so a large birefringence may be half the real one, and a small one many times too small or of the wrong sign. If p, d or f levels of I form a band edge, spin–orbit coupling mixes them, which can brighten a weak or forbidden transition, though not one that parity forbids.", "The onsets rest on HSE06's gap, which is too narrow in such halides, and leave out excitons, which lower a real edge and so take back part of that error. In our tests on five, that gap lay from 1.5 eV under the measured edge of absorption to 0.3 above it.", "The remaining notes are on the crystal's structure and ground state.", "The gap of a halide in r²SCAN+rVV10 is typically 25 to 35% too narrow, by our tests.", "With spin–orbit coupling a gap in r²SCAN+rVV10 is usually too narrow, so it needn't be nearer the real one than the gap without."], "caution": "Some of these results are doubtful; see the notes after them.", "structure": {"cell": {"a": 9.376, "c": 20.917}, "sites": [["Sr", "9d", 0.5, 0, 0.5], ["Ca", "3b", 0, 0, 0.5], ["I", "6c", 0, 0, 0.2535], ["I", "18h", 0.1605, 0.8395, 0.5851]], "relaxed_in": "r²SCAN+rVV10", "starting_structure": "a calculated one from the Alexandria database"}, "values": {"refractive_index_at_long_wavelengths": 1.88, "electronic_permittivity": 3.54, "refractive_index_at_589_nm": 1.93, "refractive_index_at_589_nm_by_polarisation": {"across c": 1.94, "along c": 1.92}, "birefringence_at_long_wavelengths": 0.017, "birefringence_at_589_nm": 0.018, "abbe_number": 25, "onset_of_direct_absorption_at_1_per_μm_eV": 5.21, "onset_above_band_gap_eV": 0.71, "onset_of_direct_absorption_at_10_per_μm_eV": 5.43, "direct_absorption_at_589_nm_per_μm": 0, "efficiency_of_an_ideal_solar_cell_0.5_μm_thick_by_direct_absorption_percent": 0.0}, "ground_state": {"method": "r²SCAN+rVV10", "program": "dft", "energy_above_hull_meV_per_atom": 14, "magnetic_order": "none"}, "notes_on_the_results": {"notes": ["Every transition is moved up by 0.58 eV, which makes the least direct gap 4.50 eV, as in HSE06. That is also its band gap.", "The transition across r²SCAN+rVV10's least direct gap, at Γ, is weak: its Kane energy 2|p|²/m is 0.04 eV, as a mean over polarisations (0.00 across c and 0.11 along c). The first transition at that point whose mean Kane energy is 1 eV or more lies 0.72 eV higher.", "Direct absorption that is under 1 per μm, but can still matter in a thick piece, begins at the least direct gap of 4.50 eV.", "The polarisations' onsets lie close together: their spread, from where one reaches 1 per μm to where all do, is 0.02 eV.", "Up to 11 eV, the mean ε₂, smoothed by 0.1 eV, has peaks of 5.6 at 5.9 eV and 7.0 at 8.0 eV.", "Spin–orbit coupling, which is left out, narrows the least direct gap by 0.28 eV, and may move the onsets by as much.", "The remaining notes are on the crystal's structure and ground state.", "Learned potentials relaxed some other structures of this formula and put them higher, and DFT didn't calculate them, so one may still be lower."]}, "run_times": {"this_property": ["HSE06 single point with band energies (12 atoms, 16 k-points, bands at 2 k-points): 24 s on 16 vCPUs (Intel Xeon).", "r²SCAN+rVV10 single point with independent-particle optics (12 atoms, 50 k-points, 196 bands, k·p interpolation between the k-points): 2.1 min on 4 vCPUs (Intel Xeon).", "r²SCAN+rVV10 single point with independent-particle optics (12 atoms, 50 k-points, 1 k-point for the optics, 60 empty bands): 49 s on 4 vCPUs (Intel Xeon).", "Together these used 18 vCPU-minutes."]}}